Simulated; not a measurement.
{"material": "amorphous SiO₂/largely crystalline HfO₂ with an oxide layer of 75% Ba and 25% Gd", "family": "dipole layers between amorphous silica and largely crystalline hafnia", "design": {"dopant": "Gd", "codopant": "Ba", "share": 75}, "added_cations_1e14_per_cm2": {"Ba": 5.44, "Gd": 1.81}, "method": "Learned potentials made this structure. NEP89 quenched the two films, and PET-MAD relaxed them, and then, with every mass set to 25 u, melted the middle of the stack at 5000 K, held it at 3200 K for 4.5 ps, cooled it to 1400 K in 9 ps and then to 100 K, and relaxed it. r²SCAN in VASP at 420 eV (PAW, Γ point, dipole correction) then relaxed it for up to 12 steps, towards 0.12 eV/Å. Atoms tagged 0 stayed where the potentials put them, and those tagged 2 moved as one body. A threshold shift is the vacuum step of a blank, which is the same stack with a layer of HfO₂, less this stack's. The learned potential is poor for open 4f shells, so it melted Y in place of Gd, and only the DFT relaxation tells the two apart. There Gd is trivalent, with its 4f electrons held in the core, so their levels are left out of the gap. Our DFT code has no PAW file of Eu, Gd or Yb with 4f in the core, so VASP calculated these cells. The undoped ones are our DFT code's.", "check_against_measurements": "This method missed its check: for six elements, differences between mean shifts were 0.32 V off, where 0.25 was allowed and predicting no change gives 0.44. That supports a large change's direction, and not its size. The other quantities are unchecked. No measured shift was compared for Ba. Measured with Gd alone, in other stacks: about −0.35 V from a cap of unknown dose, though +0.11 V without the gate's silicon overlayer (Caraveo-Frescas et al., Applied Physics Letters, 2012).", "limits": "There is no silicon channel, gate metal or fixed charge, and the layer was put at the interface by hand. The potentials have no explicit long-range electrostatics. PET-MAD's energies favour large dipoles more than r²SCAN's do, so it probably exaggerates differences between layers. The slab's free faces can set its gap. The melt's height is fixed by an assumed volume for each oxide, which the added thickness mostly repeats.", "note": "This is one small glass. Its step scatters from glass to glass by 0.6 to 1.2 V, depending on the layer, so only the mean of many is a prediction. A state's shares are of its weight inside VASP's PAW spheres, and another division would give other shares.", "zero_of_the_shifts": "The blank only adds HfO₂ to HfO₂, which should shift nothing, yet its vacuum step lies 0.26 ± 0.05 V from that of the stack with no layer, for an unknown cause. So the zero of these shifts is unsure by about that much, and those from the blank were mostly more negative than the measured ones.", "threshold_shift_of_all_cells_V": {"mean": -1.005, "standard_error": 0.079, "cells": 126, "mean_from_the_stack_with_no_layer": -0.74}, "r2SCAN": {"vacuum_step_hafnia_less_silica_eV": -0.951, "slab_gap_eV": 3.897, "highest_filled_state_shares": {"O": 0.85, "Si": 0.0, "Hf": 0.02, "Ba": 0.05, "Gd": 0.07}, "lowest_empty_state_shares": {"O": 0.16, "Si": 0.0, "Hf": 0.84, "Ba": 0.0, "Gd": 0.0}, "threshold_shift_V": -0.151, "largest_force_left_eV_per_angstrom": 0.122, "dopants": {"Ba": {"effective_coordination_number": 4.4, "oxygen_bond_angstrom": 2.634, "share_of_its_oxygens_on_Si": 0.55, "share_of_its_oxygens_on_Hf": 0.5}, "Gd": {"effective_coordination_number": 5.92, "oxygen_bond_angstrom": 2.331, "share_of_its_oxygens_on_Si": 0.5, "share_of_its_oxygens_on_Hf": 0.67}}, "Si_O_Si_bridges": 42, "oxygens_on_one_Si": 12, "O_O_bonds": 0}, "structure_from_the_learned_potentials": {"cell_angstrom": [10.5, 10.5, 30.0], "elements": "O Si O Si O O Si Si O Si O Si O O O O Si O O O O Si Si O O O Si O O O O O Si O O O O Si O O O O Si O O Si Si Si O O O Si O O Si O O O O O O Si Si O O O O O Si Si Si Si O O O O O Hf O Hf O Hf O O O O Hf O O O Hf O O O Hf Hf O O O O O Hf O O O Hf O O O O O Hf Hf Hf Hf Hf Hf O O Hf O O O O Hf Hf O Hf O O Hf O Hf O O O O Hf Hf Hf O O O O O Ba Ba Ba O Gd O O O O Gd O O Ba O Ba Ba", "tags": "11000111100000111010100001100110101010001001010000001100100111111111110012121112111122121221121111122122122212211212212221221212222211112212121111111111111111111", "positions_angstrom": [[3.361, 1.996, 12.31], [6.302, 5.016, 11.964], [5.775, 4.204, 5.745], [0.482, 7.724, 6.388], [7.397, 4.171, 7.755], [3.071, 3.608, 10.147], [6.47, 1.183, 10.648], [8.111, 0.727, 13.266], [6.309, 5.534, 13.474], [7.151, 4.893, 6.308], [1.87, 5.605, 8.624], [2.647, 4.184, 8.634], [4.549, 8.046, 6.646], [10.038, 4.964, 7.62], [7.147, 2.471, 9.865], [7.186, 3.949, 15.312], [5.701, 7.246, 10.038], [0.224, 9.252, 5.844], [7.3, 7.817, 10.107], [6.677, 8.81, 7.759], [5.273, 3.739, 11.805], [1.114, 0.074, 6.297], [10.056, 5.0, 5.989], [2.691, 8.866, 8.55], [0.391, 0.531, 7.665], [10.069, 3.646, 10.96], [2.299, 0.707, 11.934], [0.072, 7.45, 7.964], [1.223, 1.496, 5.516], [7.82, 4.898, 11.403], [1.03, 1.665, 11.667], [8.544, 4.627, 5.484], [3.012, 8.843, 10.15], [0.797, 4.043, 5.508], [2.073, 10.23, 13.143], [3.434, 2.932, 5.8], [6.89, 10.344, 9.866], [5.918, 7.465, 7.277], [4.088, 4.281, 7.899], [10.306, 6.548, 5.506], [6.504, 6.322, 16.056], [8.363, 1.619, 7.85], [0.286, 5.98, 8.644], [10.075, 5.912, 12.588], [2.669, 10.062, 6.35], [6.093, 5.102, 15.025], [9.507, 0.617, 8.472], [7.537, 9.067, 9.105], [5.611, 6.534, 8.57], [2.092, 7.518, 6.336], [8.942, 9.605, 8.577], [4.738, 3.371, 6.702], [7.691, 1.107, 14.806], [9.712, 1.084, 10.024], [7.131, 2.637, 8.24], [1.788, 3.089, 7.762], [9.946, 6.008, 10.024], [5.706, 2.26, 7.473], [6.842, 6.506, 6.34], [5.504, 6.152, 11.152], [2.009, 7.915, 10.934], [10.037, 2.07, 11.291], [1.355, 5.69, 17.26], [4.628, 8.431, 10.248], [1.842, 9.934, 15.959], [2.803, 10.419, 10.61], [6.785, 0.955, 12.226], [4.915, 1.565, 10.373], [4.152, 2.791, 11.091], [9.459, 5.11, 11.368], [1.808, 2.898, 6.124], [3.081, 8.616, 6.984], [0.412, 2.453, 19.395], [2.016, 8.986, 24.512], [5.065, 4.408, 18.181], [5.516, 8.984, 24.508], [5.494, 4.756, 20.802], [6.843, 4.037, 19.264], [0.796, 9.628, 18.437], [3.767, 2.586, 24.074], [5.225, 2.018, 16.118], [3.711, 4.654, 19.871], [7.993, 2.591, 20.207], [4.423, 8.586, 16.639], [3.769, 4.056, 22.683], [7.268, 4.054, 22.692], [3.824, 2.72, 17.355], [2.025, 6.543, 24.456], [1.963, 5.158, 20.855], [0.266, 4.059, 22.695], [7.266, 2.582, 24.078], [5.604, 7.957, 21.033], [3.661, 9.34, 19.4], [9.016, 6.542, 24.463], [3.706, 7.87, 20.685], [9.863, 2.656, 20.862], [8.785, 9.773, 13.184], [7.402, 6.081, 18.946], [1.939, 0.1, 20.922], [2.02, 3.734, 24.504], [7.27, 1.329, 22.492], [3.683, 0.786, 20.05], [3.774, 6.584, 22.498], [0.258, 1.332, 22.497], [9.36, 4.825, 20.871], [5.519, 5.173, 22.98], [0.264, 9.304, 22.698], [7.269, 6.582, 22.501], [8.076, 3.708, 17.695], [3.765, 9.304, 22.691], [9.014, 3.733, 24.512], [2.692, 9.182, 17.518], [0.25, 6.257, 20.359], [3.768, 7.835, 24.084], [0.302, 9.482, 20.264], [0.266, 7.837, 24.091], [9.016, 5.174, 22.988], [3.437, 2.729, 19.549], [5.517, 1.29, 24.444], [7.266, 7.834, 24.088], [3.765, 1.329, 22.492], [3.311, 0.799, 17.959], [7.268, 9.301, 22.693], [5.518, 6.54, 24.457], [7.358, 7.59, 20.25], [0.265, 2.586, 24.082], [5.531, 0.386, 20.728], [5.517, 10.418, 22.975], [0.268, 6.585, 22.506], [9.014, 8.985, 24.516], [2.015, 10.421, 22.98], [5.514, 3.732, 24.504], [7.133, 2.258, 16.534], [8.104, 0.804, 17.632], [2.486, 2.522, 15.917], [9.189, 0.278, 20.748], [2.014, 1.294, 24.448], [9.014, 10.421, 22.981], [7.288, 0.705, 19.564], [2.019, 5.174, 22.982], [3.866, 6.595, 19.227], [9.012, 1.291, 24.455], [9.427, 7.855, 20.438], [6.086, 2.112, 18.582], [9.126, 7.657, 16.227], [7.194, 9.075, 16.358], [10.157, 8.458, 11.274], [0.35, 1.372, 17.11], [4.485, 4.9, 15.302], [4.413, 6.366, 17.05], [1.57, 7.866, 20.569], [2.568, 4.694, 17.77], [2.135, 7.119, 16.943], [7.255, 9.186, 19.134], [8.69, 5.716, 16.842], [9.116, 1.861, 12.594], [0.181, 5.903, 18.388], [0.444, 8.166, 14.736], [0.519, 5.207, 15.957], [2.094, 4.093, 14.11], [3.915, 0.283, 14.766]]}, "structure_after_r2SCAN": {"cell_angstrom": [10.5, 10.5, 30.0], "elements": "O Si O Si O O Si Si O Si O Si O O O O Si O O O O Si Si O O O Si O O O O O Si O O O O Si O O O O Si O O Si Si Si O O O Si O O Si O O O O O O Si Si O O O O O Si Si Si Si O O O O O Hf O Hf O Hf O O O O Hf O O O Hf O O O Hf Hf O O O O O Hf O O O Hf O O O O O Hf Hf Hf Hf Hf Hf O O Hf O O O O Hf Hf O Hf O O Hf O Hf O O O O Hf Hf Hf O O O O O Ba Ba Ba O Gd O O O O Gd O O Ba O Ba Ba", "tags": "11000111100000111010100001100110101010001001010000001100100111111111110012121112111122121221121111122122122212211212212221221212222211112212121111111111111111111", "positions_angstrom": [[3.405, 1.931, 12.242], [6.277, 4.983, 11.9], [5.775, 4.204, 5.745], [0.482, 7.724, 6.388], [7.397, 4.171, 7.755], [3.028, 3.579, 10.124], [6.43, 1.178, 10.603], [8.038, 0.523, 13.133], [6.38, 5.238, 13.473], [7.151, 4.893, 6.308], [1.87, 5.605, 8.624], [2.647, 4.184, 8.634], [4.549, 8.046, 6.646], [10.038, 4.964, 7.62], [7.134, 2.472, 9.86], [7.08, 3.342, 15.173], [5.709, 7.252, 10.05], [0.224, 9.252, 5.844], [7.302, 7.809, 10.092], [6.677, 8.81, 7.759], [5.263, 3.726, 11.639], [1.114, 0.074, 6.297], [10.056, 5.0, 5.989], [2.691, 8.866, 8.55], [0.391, 0.531, 7.665], [9.936, 3.612, 10.994], [2.264, 0.726, 11.886], [0.072, 7.45, 7.964], [1.223, 1.496, 5.516], [7.757, 4.954, 11.253], [1.062, 1.773, 11.608], [8.544, 4.627, 5.484], [3.036, 8.824, 10.144], [0.797, 4.043, 5.508], [1.935, 10.287, 13.1], [3.434, 2.932, 5.8], [6.888, 10.35, 9.839], [5.918, 7.465, 7.277], [4.088, 4.281, 7.899], [10.306, 6.548, 5.506], [6.519, 5.711, 16.074], [8.363, 1.619, 7.85], [0.286, 5.98, 8.644], [9.952, 5.905, 12.586], [2.669, 10.062, 6.35], [6.096, 4.586, 14.942], [9.507, 0.617, 8.472], [7.537, 9.067, 9.105], [5.611, 6.534, 8.57], [2.092, 7.518, 6.336], [8.942, 9.605, 8.577], [4.738, 3.371, 6.702], [7.705, 0.664, 14.724], [9.726, 1.069, 10.02], [7.131, 2.637, 8.24], [1.788, 3.089, 7.762], [9.97, 5.985, 10.025], [5.706, 2.26, 7.473], [6.842, 6.506, 6.34], [5.482, 6.229, 11.239], [2.115, 7.851, 10.97], [10.01, 2.039, 11.305], [1.358, 5.054, 17.204], [4.661, 8.472, 10.216], [1.851, 9.221, 15.822], [2.748, 10.397, 10.582], [6.71, 0.974, 12.185], [4.882, 1.533, 10.255], [4.136, 2.752, 11.009], [9.39, 5.109, 11.336], [1.808, 2.898, 6.124], [3.081, 8.616, 6.984], [0.392, 1.716, 19.265], [2.052, 8.254, 24.411], [5.034, 3.698, 18.152], [5.552, 8.252, 24.407], [5.526, 4.022, 20.746], [6.84, 3.328, 19.219], [0.8, 8.943, 18.349], [3.803, 1.855, 23.973], [5.163, 1.389, 16.079], [3.739, 3.939, 19.855], [8.033, 1.894, 20.094], [4.413, 7.961, 16.538], [3.805, 3.324, 22.582], [7.304, 3.323, 22.591], [3.754, 2.03, 17.337], [2.061, 5.811, 24.356], [1.969, 4.437, 20.776], [0.302, 3.327, 22.594], [7.302, 1.85, 23.978], [5.624, 7.287, 20.98], [3.701, 8.639, 19.302], [9.052, 5.81, 24.362], [3.728, 7.201, 20.615], [9.895, 1.914, 20.759], [8.582, 9.567, 12.806], [7.395, 5.404, 18.944], [1.975, -0.636, 20.836], [2.056, 3.003, 24.403], [7.306, 0.598, 22.392], [3.709, 0.081, 19.978], [3.81, 5.852, 22.397], [0.295, 0.601, 22.396], [9.398, 4.106, 20.782], [5.555, 4.442, 22.879], [0.3, 8.573, 22.597], [7.305, 5.851, 22.4], [7.996, 3.086, 17.596], [3.801, 8.572, 22.59], [9.05, 3.002, 24.411], [2.694, 8.549, 17.421], [0.276, 5.551, 20.302], [3.804, 7.104, 23.984], [0.324, 8.763, 20.176], [0.302, 7.106, 23.991], [9.052, 4.442, 22.887], [3.417, 2.024, 19.518], [5.554, 0.558, 24.343], [7.302, 7.103, 23.987], [3.801, 0.598, 22.391], [3.271, 0.114, 17.894], [7.304, 8.57, 22.593], [5.554, 5.808, 24.357], [7.381, 6.927, 20.221], [0.301, 1.854, 23.981], [5.552, -0.317, 20.649], [5.553, 9.686, 22.874], [0.304, 5.853, 22.405], [9.05, 8.254, 24.415], [2.051, 9.69, 22.88], [5.55, 3.0, 24.404], [7.067, 1.675, 16.441], [8.035, 0.177, 17.522], [2.452, 1.844, 15.882], [9.222, -0.428, 20.656], [2.05, 0.562, 24.348], [9.051, 9.69, 22.881], [7.295, 0.031, 19.48], [2.055, 4.443, 22.881], [3.875, 5.865, 19.229], [9.048, 0.56, 24.354], [9.458, 7.149, 20.384], [6.061, 1.432, 18.568], [9.1, 7.108, 16.21], [7.118, 8.48, 16.305], [10.227, 8.47, 11.255], [0.288, 0.611, 16.939], [4.48, 4.4, 15.159], [4.425, 5.73, 17.044], [1.595, 7.156, 20.472], [2.555, 4.026, 17.659], [2.138, 6.487, 16.933], [7.29, 8.505, 19.075], [8.676, 5.139, 16.874], [9.134, 1.664, 12.605], [0.187, 5.23, 18.334], [0.42, 7.307, 14.717], [0.508, 4.674, 15.871], [2.178, 3.523, 14.155], [3.869, -0.324, 14.655]]}, "run_times": ["melt and quench of 2 cells with the learned potential PET-MAD, 64 runs (161 atoms): 1,948 to 7,378 s each on 4 vCPUs (AMD EPYC, Intel Xeon).", "r²SCAN relaxation in VASP, 126 runs (161 atoms): 1,208 to 7,001 s each on 16 vCPUs (AMD EPYC, Intel Xeon).", "HSE06 single point in VASP, 4 runs (161 atoms): 1,937 to 2,268 s each on 16 vCPUs (AMD EPYC)."]}